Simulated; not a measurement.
{"formula": "PdAsO4", "space_group": "Cm", "property": "relaxed structure and formation energy", "method": {"name": "r²SCAN", "program": "dft", "known_error": "On oxides and halides in our tests, it missed measured formation enthalpies by 0.07 eV per atom and volumes by 1% on average. Its competing phases and elements may have used any of our builds. Put on one zero, their energies agreed within 0.13 meV per atom in nine of ten, but about one magnetic run in fifty ended in another state."}, "notes": ["A learned potential took the relaxation's first steps, and DFT finished it. No distortion of lower symmetry was looked for, except any that an order of spins or orbitals brings, so the crystal may be unstable against one.", "The hull is built from a list of measured and predicted phases of these elements, in the same method. Most of those were relaxed by a learned potential and then loosely by DFT, which in a few left the potential's cell as it was.", "In our tests the cohesive energies of 22 transition metals missed by 0.4 eV per atom on average, and a compound carries its elements' errors in proportion.", "A label such as Pd1 counts that element's sites, in the structure's order.", "The formation energy is relative to fcc Pd (ferromagnetic in r²SCAN, unlike the real metal; the moments lower that metal by about 10 meV per Pd atom), black As (not its usual form) and O₂ molecules.", "Our list of phases has no other structure of this formula, so none was compared.", "Without a U, r²SCAN can turn an insulating oxide or halide with moments into a metal.", "r²SCAN can give a metal moments that are too large, or that the real one lacks, and can choose the wrong order."], "caution": "Some of these results are doubtful; see the notes after them.", "structure": {"cell": {"a": 8.878, "b": 6.416, "c": 5.896, "beta": 128.17}, "sites": [["Pd", "2a", 0, 0, 0], ["Pd", "2a", 0.4943, 0, 0.2449], ["As", "2a", 0.0525, 0, 0.542], ["As", "2a", 0.5106, 0, 0.7398], ["O", "2a", 0.3038, 0, 0.7757], ["O", "2a", 0.3306, 0, 0.3609], ["O", "2a", 0.6542, 0, 0.1125], ["O", "2a", 0.6892, 0, 0.6889], ["O", "4b", 0.0052, 0.186, 0.7249], ["O", "4b", 0.4981, 0.3169, 0.2683]], "relaxed_in": "r²SCAN", "before_relaxation": {"source": "a calculated one from the Open Quantum Materials Database", "space_group": "I4_1md", "cell": {"a": 6.51, "c": 6.04}, "sites": [["Pd", "4a", 0, 0, 0], ["As", "4a", 0, 0, 0.4901], ["O", "8b", 0, 0.188, 0.2639], ["O", "8b", 0, 0.1895, 0.7253]]}}, "values": {"formation_energy_eV_per_atom": -0.841, "energy_above_hull_meV_per_atom": 90, "cohesive_energy_eV_per_atom": 3.9, "band_gap_eV": 0.0, "states_at_fermi_level_per_eV_per_atom": 0.05, "unenhanced_sommerfeld_coefficient_mJ_per_K2_per_mol_of_atoms": 0.11, "density_g_per_cm3": 6.17, "volume_Å3_per_atom": 11.0, "magnetic_order": "antiferromagnetic", "kind_of_order_is_decided_in_this_method": true, "net_moment_μB_per_formula_unit": 0.0, "dimensions_of_bonding": 3, "is_polar": true, "nearest_neighbours_Å": {"As–O": 1.73, "Pd–O": 1.95}, "neighbours": {"Pd1": "6 O at 1.98 to 2.33 Å [PdO₆ octahedron, uneven bonds, angles 72 to 108°]", "Pd2": "6 O at 1.95 to 2.17 Å [PdO₆ octahedron, uneven bonds, angles 72 to 106°]", "As1": "5 O (1 at 1.75, 2 at 1.80 and 2 at 1.82 Å) [AsO₅ square pyramid]", "As2": "6 O at 1.73 to 2.02 Å", "O1": "2 As at 1.75 and 1.97 Å (137° apart) and 1 Pd at 2.17 Å", "O2": "1 As at 1.77 Å and 2 Pd at 1.95 and 2.33 Å", "O3": "1 As at 1.73 Å and 1 Pd at 2.00 Å (As–O–Pd 111°)", "O4 and O6": "1 As at 1.79 to 1.80 Å and 2 Pd at 1.98 to 2.17 Å", "O5": "2 As at 1.82 and 2.02 Å and 1 Pd at 2.04 Å"}, "shortest_distances_of_other_pairs_Å": {"Pd–Pd": 3.53}, "lowest_mixture_of_other_formulas": [{"formula": "PdAs2O6", "space_group": "P-31m", "share_of_atoms": 0.75, "formation_energy_eV_per_atom": -1.092, "structure_is_from": "the Materials Project"}, {"formula": "PdO2", "space_group": "Pnnm", "share_of_atoms": 0.25, "formation_energy_eV_per_atom": -0.449, "structure_is_by_analogy": true}], "energy_above_that_mixture_meV_per_atom": 90}, "notes_on_the_results": {"notes": ["The states at the Fermi level are averaged over about 0.1 eV. Its bands overlap so little that this average may be what gives it most of them, so they and the Sommerfeld coefficient are only rough.", "In a separate calculation of its elastic constants at 0 K, a strain lowered the structure's energy, so it came out mechanically unstable. These values are for it undistorted.", "The crystal's relaxation began in space group I4_1md with 12 atoms in the primitive cell, and didn't keep that symmetry.", "Through its 6 O, Pd1 shares edges with 2 As, and corners with 4 Pd (Pd–O–Pd 118 to 135°) and 4 As. Through its 6 O, Pd2 shares edges with 2 As, and corners with 4 Pd (Pd–O–Pd 118 to 135°) and 3 As. Through its 5 O, As1 shares edges with 2 Pd, and corners with 3 Pd and 3 As (As–O–As 132 to 137°). Through its 6 O, As2 shares edges with 2 Pd, and corners with 4 Pd and 3 As (As–O–As 132 to 137°).", "Against the structure on which the magnetic orders were first compared, the lowest one's relaxation strains the crystal by up to 8.5% and shifts atoms by up to 0.32 Å.", "Any gap is under 0.05 eV, as the valence and conduction bands touch or nearly do. They are at most 0.02 eV apart."]}, "run_times": {"relaxation_and_ground_state": ["The learned potential PET-MAD, first guess at the structure, which DFT may not use (12 atoms): 9 s on 4 vCPUs (AMD EPYC).", "r²SCAN single point, 6 runs (12 atoms): from 16 s (192 k-points, light settings) to 42 s (256 k-points, spin-polarised, light settings) on 4 vCPUs (Intel Xeon), summing to 2.9 min.", "r²SCAN single point, 8 runs (spin-polarised): from 19 s (24 atoms, 108 k-points, light settings) to 94 s (48 atoms, 64 k-points, light settings) on 16 vCPUs, summing to 4.5 min.", "r²SCAN relaxation, 5 runs (spin-polarised): from 42 s (12 atoms, 7×7×7 k-mesh, 9 steps) to 1.7 min (24 atoms, 144 k-points, 13 steps) on 16 vCPUs (Intel Xeon), summing to 6.2 min.", "r²SCAN single point, 2 runs (24 atoms, 108 k-points, spin-polarised, light settings): 2.6 to 2.7 min each on 16 vCPUs (Intel Xeon).", "r²SCAN single point with band energies, 2 runs (24 atoms, 384 k-points, spin-polarised): 72 s (bands at 243 k-points) and 2.1 min (bands at 20 k-points) on 16 vCPUs.", "Together these used 5.3 vCPU-hours."]}}